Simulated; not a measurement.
{"formula": "LaCu2F6", "space_group": "C2/m", "property": "lattice thermal conductivity", "of": {"temperature_K": 600}, "method": {"name": "the phonons' Boltzmann equation with three-phonon, four-phonon and isotope scattering but none by electrons or spins, and wave-like tunnelling between branches, on forces from r²SCAN", "program": "The DFT code, phono3py 4.13 and FourPhonon 1.3, with our own scripts for the force constants", "known_error": "In our tests near 300 K, some in PBEsol, crystals that were too anharmonic for this method or had imaginary modes came out at 0.3 to 4 times the measured value."}, "notes": ["The crystal is taken as perfectly ordered, and any mixing of its elements on one kind of site, as in a solid solution, would usually lower the conductivity, and greatly if their masses differ widely.", "An element's sites are numbered in the order in which the structure lists them.", "The supercells' electrons are smeared by 0.2 eV, which weakens any anomaly that comes from the Fermi surface.", "Wavevectors q are in the reciprocal axes of the conventional cell.", "The remaining notes are on the crystal's structure and ground state.", "Without a U, r²SCAN can turn an insulating oxide or halide with moments into a metal.", "r²SCAN can give a metal moments that are too large, or that the real one lacks, and can choose the wrong order."], "caution": "Some of these results are doubtful; see the notes after them.", "values": {"conductivity_W_per_m_K": null}, "structure": {"cell": {"a": 10.878, "b": 4.073, "c": 7.447, "beta": 126.34}, "sites": [["La", "2a", 0, 0, 0], ["Cu", "4i", 0.1785, 0, 0.6179], ["F", "4i", 0.0046, 0, 0.6893], ["F", "4i", 0.2703, 0, 0.3536], ["F", "4i", 0.3569, 0, 0.9351]], "relaxed_in": "r²SCAN", "starting_structure": "a calculated one from the Alexandria database"}, "ground_state": {"method": "r²SCAN", "program": "dft", "energy_above_hull_meV_per_atom": 134, "magnetic_order": "ferromagnetic", "kind_of_order_is_decided_in_this_method": false}, "notes_on_the_results": {"notes": ["The conductivity isn't settled, since in displacements as large as thermal motion's at 600 K the cubic forces are 38.1% of the harmonic ones, and we trust force constants of the lattice at rest only up to 30%. The fitted force constants give no imaginary phonon.", "Its phonons' widths are on average 28.5% of their frequencies, counting none as over 100%, where we trust this perturbation theory only up to 8%. Without four-phonon scattering, whose calculated rates are unsure once they are so high, the mean width would be 18.3%. The solution itself came to 0.87 W/(m K), as a mean over directions. That and the figures below may be far off, and count as no values. In our tests, crystals that were too anharmonic mostly came out at 0.4 to 0.9 times their measured conductivities, but CuI at 4 times. The force constants were fitted to the forces in 158 randomly displaced supercells, without the long-range forces of Born charges, which need a gap.", "By direction, the solution came to 0.57 W/(m K) along a, 1.01 along b and 0.76 along c, and its principal values are 0.54, 1.01 and 1.08. The lowest lies 14° from a.", "The forces are those of the ferromagnetic state that was calculated, at 0 K. Heat that the spins carry is left out, and so is their scattering of phonons. That scattering would lower the lattice's part, above all where the spins are disordered. In r²SCAN the crystal has no gap, or one of under 0.1 eV. Heat that electrons carry, which is most of a good metal's, is left out, and so is their scattering of phonons. In our test, InAs, InSb and black phosphorus, whose calculated gaps are under 0.1 eV, came within 13% of their measured conductivities. Cu, TiC and θ-TaN came within 15% of the lattice's part in published calculations that have that scattering, but W was 4 times as high. Al was about 2 to 3.5 times as high as published even without it. TiN, HfN, TaC and NbC, which were checked for their high values, were 4 to 9 times as high as published lattice parts.", "The heat capacity is 2.73 MJ/(m³ K). In displacements as large as classical thermal motion's, the cubic forces are 38% of the harmonic ones. The strongest bonds set that figure, which says little of a loosely held atom. Over all the modes, most of which carry little heat, the phonons' widths are on average 28.5% of their frequencies, and would be 18.3% without four-phonon scattering. Four-phonon collisions make 36% of the scattering of those that carry the heat.", "Half of the heat is carried by phonons below 41 cm⁻¹, and nine tenths below 218, in a spectrum that reaches 469. Half is carried by free paths of over 2.2 nm, in modes that hold 1.4% of the heat capacity. Half is carried by phonons that are faster than 1.9 km/s, and half by those that live longer than 0.94 ps. These medians follow whichever modes still carry the heat, so more scattering can raise them. Those figures are of the mean over directions. In the worst one, half of the heat is carried by modes that hold 0.51% of the heat capacity, and the carriers' velocities have a median component that way of 1.3 km/s, and their lifetimes a median of 1.2 ps. In the best, those are 0.56%, 1.6 km/s and 1.3 ps.", "By frequency, in steps of 50 cm⁻¹ from zero, the shares of the heat are 59, 21, 7, 2, 3, 2 and 2%, with 3% above 350. By branch, counted from the lowest at each wavevector, the first 6 carry 27, 30, 14, 4, 4 and 3%, and the other 21 together 18%.", "These are the 8 modes with the largest shares of the heat on this mesh of 1,050 wavevectors, each with its number of equivalent wavevectors, its frequency, speed and lifetime, and their joint share: branch 3 at q = (1/5, 0, 0), ×2, 32 cm⁻¹, 4.2 km/s, 4.2 ps, 2.4%; branch 2 at q = (1/5, 0, −1/7), ×2, 12 cm⁻¹, 1.8 km/s, 21 ps, 2.2%; branch 2 at q = (0, 1/15, 0), ×2, 12 cm⁻¹, 2.1 km/s, 15 ps, 1.5%; branch 1 at q = (0, 0, 1/7), ×2, 16 cm⁻¹, 1.9 km/s, 12 ps, 1.4%; branch 3 at q = (0, 0, 1/7), ×2, 37 cm⁻¹, 4.5 km/s, 2.0 ps, 1.3%; branch 2 at q = (0, 0, 1/7), ×2, 17 cm⁻¹, 2.1 km/s, 9.6 ps, 1.3%; branch 2 at q = (2/5, 1/15, −2/7), ×4, 29 cm⁻¹, 3.9 km/s, 2.2 ps, 1.3%; branch 1 at q = (0, 1/15, 1/7), ×4, 17 cm⁻¹, 1.9 km/s, 6.2 ps, 1.2%. The modes nearest Γ also stand for the longer waves that the mesh misses, so their shares, and those of the lowest frequencies, depend on the mesh. The four-phonon rates are sampled at random, so the lifetime and share of a mode that is scattered mostly that way can be far off.", "It would be 29% higher without four-phonon scattering, the same with one isotope of each element, and the same by relaxation times, which treat every collision as resisting the flow. Tunnelling between modes gives 57% of it, or 0.50 W/(m K), which is left out of the shares of the heat above. Our own correction for the longest sound waves, which phono3py's mesh samples poorly, gives 4% of the conductivity. In grains of 100 nm, whose walls scatter every phonon, it is 0.85 W/(m K), or 98% as much. That includes 0.50 W/(m K) of tunnelling, which was calculated again with the walls' scattering added to the modes' widths. Of the heat in those grains, tunnelling aside, half is carried below 42 cm⁻¹ and nine tenths below 227, and the lowest three branches carry 70%. With tunnelling, the conductivity within such a grain is 0.55 W/(m K) along a, 0.99 along b and 0.74 along c. Tunnelling isn't calculated again for the mean values without four-phonon scattering and with one isotope of each element, but is held at 0.50 W/(m K).", "By the fitted force constants, the lowest optical mode at Γ is 53 cm⁻¹, moving the atoms mostly along c, with 54% of its kinetic energy on Cu and 46% on F (23% on F2 and 12% on F3); and the lowest mode of the waves that double the cell, at q = (1, 0, 1/2), is 13 cm⁻¹, moving the atoms mostly along b, with 37% of its kinetic energy on La, 36% on Cu and 26% on F. Under 40 cm⁻¹ the fit can be off by tens of cm⁻¹, and can hide a weak instability. A mode can be low because its atoms are heavy, so these shares needn't show which atom is held most loosely.", "At 600 K its phonons are strongly damped. Heat then also shifts their frequencies, which is left out, and can change the value by a third or more.", "In its harmonic spectrum, by frozen waves, a mode at Γ or on the zone's boundary is too soft, beside the calculation's noise, to be sure of its frequency or that it's real.", "The remaining notes are on the crystal's structure and ground state.", "The magnetic order is undecided, since the lowest states are too close to rank with confidence."]}, "run_times": {"this_property": ["Drawing of randomly displaced supercells: 3 s on 4 vCPUs (Intel Xeon).", "r²SCAN single point, 162 runs (spin-polarised): from 26 s (27 atoms, 45 k-points) to 3.1 min (45 atoms, 40 k-points) on 16 vCPUs, summing to 2.7 h.", "phono3py and FourPhonon, phonon Boltzmann transport with three-phonon scattering and randomly sampled four-phonon processes, after a fit of force constants to given forces (9 atoms, 1,050 three-phonon q-points): 3.5 min on 16 vCPUs (AMD EPYC).", "Together these used 44 vCPU-hours."]}}